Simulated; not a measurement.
{"title": "HCl breaking the Si–Si dimer bond of (*Si)₂(*SiH)SiCl, on Si(100)-(2×1), with one H on each dimer atom", "sort": "cleavage of a dimer bond", "process": "chemical etching, by neutral molecules or atoms in a vacuum, with no ions, light or solvent", "equation": "(*Si)₂(*SiH)SiCl + HCl(g) → (*Si)₂SiCl₂ + *SiH₂", "notation": "A star marks an atom that is bound to the rest of the solid, a dot a dangling bond, and (g) one molecule or atom in the gas.", "surface": "Si(100)-(2×1), with one H on each dimer atom. On the reacting Si atom, Cl took the place of H.", "molecules": ["HCl, hydrogen chloride"], "series": [{"series": "A molecule breaks one of a surface atom's bonds (the proton's relay: none; the surface: Si(100)-(2×1), with one H on each dimer atom; the site: 1; the bond: to *SiH (a dimer bond); the atom's end groups: Cl; the atom's bonds to the solid: 3)", "what_changes": "the etchant", "here": "HCl"}, {"series": "A molecule breaks one of a surface atom's bonds (the etchant: HCl; the proton's relay: none; the surface: Si(100)-(2×1), with one H on each dimer atom; the site: 1; the atom's end groups: Cl; the atom's bonds to the solid: 3; the kind of bond: one to the solid)", "what_changes": "the bond", "here": "to *SiH (a dimer bond)"}, {"series": "A molecule breaks one of a surface atom's bonds (the etchant: HCl; the proton's relay: none; the surface: Si(100)-(2×1), with one H on each dimer atom; the site: 1; the bond: to *SiH (a dimer bond); the atom's bonds to the solid: 3)", "what_changes": "the atom's end groups", "here": "Cl"}, {"series": "A molecule breaks one of a surface atom's bonds (the etchant: HCl; the proton's relay: none; the atom's end groups: Cl; the atom's bonds to the solid: 3; the kind of bond: one to the solid)", "what_changes": "the surface and its site, and where an atom has unlike bonds the one that breaks", "here": "Si(100)-(2×1), with one H on each dimer atom; site 1; (*Si)₂(*SiH)SiCl; bond to *SiH (a dimer bond)"}, {"series": "A molecule breaks one of a surface atom's bonds (the etchant: HCl; the proton's relay: none; the surface: Si(100)-(2×1), with one H on each dimer atom; the site: 1; the atom's end groups at first: Cl; the kind of bond: one to the solid; the earlier steps' gas: HCl)", "what_changes": "the number of earlier steps on that atom, and where an atom has unlike bonds the one that breaks", "here": "0, (*Si)₂(*SiH)SiCl, bond to *SiH (a dimer bond)"}, {"series": "A molecule breaks one of a surface atom's bonds (the etchant: HX; the proton's relay: none; the surface: Si(100)-(2×1), with one H on each dimer atom; the site: 1; the bond: to *SiH (a dimer bond); the atom's end groups: X; the atom's bonds to the solid: 3)", "what_changes": "the halogen X", "here": "Cl"}], "method": {"slab": "The slab was cut from the bulk crystal, with 7 atomic layers and an H-capped back. The lowest 2 layers and their H are held. For this record DFT relaxed all but the 32 held atoms of the slab's 80 (Si₅₆H₂₃Cl), in a periodic cell of 10.87 by 10.87 Å at 90° (1.18 nm²) that is 25 Å high.", "dft": "Plane-wave PAW DFT, with a cutoff of 510 eV (around which the plane waves fade out), a 2×2 mesh of k-points shifted from Γ by 0.5 and 0.5 of a step, Gaussian smearing of 0.01 eV and a dipole correction. Each gas is one molecule in a box, at the same cutoff. Structures were converged on r²SCAN+rVV10's own forces, to 0.03 eV/Å unless a doubt says otherwise, by our optimiser, in which a learned potential only chooses the next point. Each energy is then a single point with a search for lower electronic states, magnetic ones included. The values in HSE06-D3(BJ), rev-vdW-DF2, RPBE and ωB97M-V are such single points on r²SCAN+rVV10's structures, and not those methods' own minima or saddles. RPBE has no dispersion term, so can put a state that dispersion binds, as it does a large adsorbed molecule, far too high.", "search": "Paths were searched with the potential PET-MAD (PET-MAD-S 1.6, learned from r²SCAN without spin), with D3(BJ) added. From 1 choice of reacting atoms it relaxed 240 poses with the bonds half made, tried to climb from 3 of them to saddles, and drove the bonds from 78 other starts, and found 0 paths. A path, or another reaction altogether, may exist. Beside those counts, a second search from 22 new starts, with another learned potential, offered DFT no further path.", "zero_point_terms": "They are harmonic, from the vibrations of 10 atoms at and around the reacting bonds, with all the others held.", "warnings": "The optimiser's points go through the program's interface for dynamics, which can warn of a trajectory's energy whenever the search jumps to an unrelated structure. A real change of electronic state at a given structure shows against its single point, and is then listed as a doubt."}, "known_errors": ["Where 17 saddles from the same search were set against experiments, mostly for small molecules on silicon and metals, r²SCAN+rVV10's energy from the gas was off by 0.38 eV on average (70% of their mean size), and too low in 16. Against seven measured activation energies of eliminations from silanes, halodisilanes and germanes in the gas, r²SCAN+rVV10 with zero-point terms was off by 0.18 eV on average (8%), and missed our mark on the changes between like reactions (0.28 eV off, or about 100% of their mean size). On those molecules ωB97M-V (7%) and CCSD(T) (5%) met our marks. The highest step of one atom's removal didn't predict the measured activation energies of eight whole etches of Si and SiO₂, and missed our mark. Three of those, all by halogens or their atoms, had a stage for which no path to a stable product was found, and the other five were off by 0.8 eV on average (about 80%).", "In a random 44 steps with a whole barrier, a harder search from another seed moved that by a mean 0.04 eV (3%), and lowered no highest saddle by over 0.05 eV, but in two it found only a barrier 0.3 or 0.5 eV (5 or 48%) higher. Of eight with a partial or stray path, it lowered one by 1.05 eV (75% of those barriers' mean). Of 11 with no barrier, it gave a saddle in one. ", "Energies are electronic ones, extrapolated to no smearing, with no zero-point, thermal or entropy terms and no spin–orbit coupling. They hold for this slab and coverage, and the slab's size wasn't varied for this case."], "doubts": ["This is the flat monohydride, whereas a wafer that was last cleaned in HF is rougher and richer in H."], "reacting_bonds": {"mechanism_searched": "The reacting Si atom gains Cl, and the Si atom from which it parts gains H.", "where_the_product's_search_began": "directly", "bonds_to_form": ["Si49–Cl81", "Si52–H82"], "bonds_to_break": ["Cl81–H82", "Si49–Si52"]}, "outcome": "No path for this step was found, so the barrier is unknown. The search ended thus: “The search with the potential found no path.” The product is the lowest that a separate search with the potential found, relaxed by DFT.", "values": [{"quantity": "barrier", "definition": "No path was found.", "eV": null}, {"quantity": "reaction energy", "definition": "The energy of the surface after the step less that of the reactants apart. It's negative where the step releases energy.", "eV": {"r²SCAN+rVV10": -0.76, "HSE06-D3(BJ)": -0.76, "rev-vdW-DF2": -0.69, "RPBE": 0.04, "ωB97M-V": -0.9}, "agreement": "The slab's 4 methods with dispersion agree on the sign, and span 0.21 eV, or 28% of r²SCAN+rVV10's value. RPBE, without dispersion, has the opposite sign to r²SCAN+rVV10.", "zero_point_term_to_add_eV": {"r²SCAN+rVV10": 0.08}}], "states": {"about": "All of these are r²SCAN+rVV10's, unless a key names another method. An atom's number is its place in the cell, and a bonded neighbour is any atom within about 1.3 times the sum of the covalent radii, which at a saddle can be a mere contact. Energies count from the surface before the step, with any arriving gas far away. Stiff vibrations are the harmonic ones above 1300 cm⁻¹, of the atoms around the reacting bonds alone. Bader's charges are left out where their basins were doubtful, and on a slab with covalent bonds between like atoms, where their signs can mislead. Löwdin's are on another scale, and are too positive by the electrons that their orbitals miss, as their mean shows. A slab's gap and edges are those of the whole thin slab at its k-points, surface states and underside included, so they aren't the material's own. Those points omit Γ, so they can overstate even the slab's gap, and serve only to compare states. Where a molecule has no bound empty level, its LUMO is a state of its box. The dipole is the whole cell's, and is positive where its positive end is on top.", "in_order": [{"state": "the surface before the step", "is": "a minimum", "lengths_Å": {"Si49–Si52": 2.41}, "stiff_vibrations_per_cm": [2164], "bonded_neighbours_Å": {"Si49": "Cl80 2.08, Si48 2.35, Si41 2.35, Si52 2.41", "Si52": "H75 1.49, Si43 2.35, Si44 2.35, Si49 2.41"}, "loewdin_charges_e": {"Si49": 0.37, "Si52": 0.14, "mean of all atoms": 0.04}, "gap_eV": {"r²SCAN+rVV10": 1.67, "HSE06-D3(BJ)": 2.1}, "band_edges_from_the_vacuum_eV": {"r²SCAN+rVV10": {"highest_filled": -5.45, "lowest_empty": -3.78}, "HSE06-D3(BJ)": {"highest_filled": -5.71, "lowest_empty": -3.61}}, "dipole_e_Å": -0.1}, {"state": "the arriving gas", "is": "a molecule of HCl", "lengths_Å": {"Cl81–H82": 1.28}, "stiff_vibrations_per_cm": [2972], "bonded_neighbours_Å": {"Cl81": "H82 1.28", "H82": "Cl81 1.28"}, "loewdin_charges_e": {"Cl81": -0.19, "H82": 0.28, "mean of all atoms": 0.05}, "homo_lumo_gap_eV": {"r²SCAN+rVV10": 7.77, "HSE06-D3(BJ)": 8.29}}, {"state": "the surface after the step", "is": "a minimum", "energy_eV": -0.76, "lengths_Å": {"Si49–Cl81": 2.07, "Si52–H82": 1.48, "Cl81–H82": 2.67, "Si49–Si52": 4.33}, "stiff_vibrations_per_cm": [2151, 2224], "bonded_neighbours_Å": {"Si49": "Cl80 2.07, Cl81 2.07, Si48 2.34, Si41 2.34", "Si52": "H82 1.48, H75 1.49, Si44 2.35, Si43 2.35", "Cl81": "Si49 2.07", "H82": "Si52 1.48"}, "loewdin_charges_e": {"Si49": 0.66, "Si52": 0.29, "Cl81": -0.22, "H82": -0.05, "mean of all atoms": 0.04}, "gap_eV": {"r²SCAN+rVV10": 1.72, "HSE06-D3(BJ)": 2.16}, "band_edges_from_the_vacuum_eV": {"r²SCAN+rVV10": {"highest_filled": -5.43, "lowest_empty": -3.71}, "HSE06-D3(BJ)": {"highest_filled": -5.68, "lowest_empty": -3.53}}, "dipole_e_Å": -0.09}]}, "structures": {"about": "Positions in Å of the reacting groups and the atoms that hold them, with the vacuum along +z. The minima and saddles are r²SCAN+rVV10's. The slab is periodic in its plane, so two bonded atoms may be printed a cell apart.", "the surface before the step": "Si41 4.16 6.73 13.71; Si43 4.00 1.43 13.73; Si44 6.72 4.15 13.73; Si48 1.42 4.00 13.72; Si49 3.23 4.93 14.91; Si52 4.93 3.22 14.94; H75 5.28 2.87 16.35; Cl80 2.68 5.47 16.84", "the surface after the step": "Si41 4.14 6.78 13.72; Si43 4.03 1.38 13.75; Si44 6.77 4.13 13.75; Si48 1.37 4.01 13.72; Si49 2.73 5.42 15.00; Si52 5.79 2.36 14.96; H75 6.84 1.31 14.77; Cl80 1.53 6.61 16.19; Cl81 3.80 4.36 16.43; H82 5.68 2.47 16.43"}, "run_times": ["r²SCAN+rVV10 relaxation, with the learned potential PET-MAD choosing the steps, 5 runs (80 to 82 atoms): 30 to 65 s each on 16 vCPUs (AMD EPYC).", "r²SCAN+rVV10 single point, with a search for lower electronic states, 5 runs (80 to 82 atoms): 51 to 96 s each on 16 vCPUs (AMD EPYC, Intel Xeon).", "search for the step's paths with the learned potential PET-MAD and D3(BJ), 2 runs (82 atoms): 3,462 to 5,189 s each on 16 vCPUs (AMD EPYC).", "starts for a second search with the learned potential PET-MAD and D3(BJ), 2 runs (82 atoms): 271 to 345 s each on 8 vCPUs (AMD EPYC).", "searches for saddles and their ends with a learned potential, and not DFT, 2 runs (82 atoms): 64 to 157 s each on one shared H100.", "single points on a second search's paths with the learned potential PET-MAD and D3(BJ) (82 atoms): 39 s on 4 vCPUs (AMD EPYC).", "r²SCAN+rVV10 relaxation of a molecule in the DFT code, with the learned potential PET-MAD choosing the steps (2 atoms): 11 s on 8 vCPUs (AMD EPYC).", "r²SCAN+rVV10 single point of a molecule in the DFT code, with a search for lower electronic states (2 atoms): 14 s on 8 vCPUs (AMD EPYC).", "r²SCAN+rVV10 search for saddles and their ends in the DFT code, with the learned potential PET-MAD choosing the steps (82 atoms): 556 s on 16 vCPUs (AMD EPYC).", "search for the lowest product with the learned potential PET-MAD and D3(BJ) (82 atoms): 230 s on 16 vCPUs (AMD EPYC).", "rev-vdW-DF2 single point of a molecule in the DFT code, with a search for lower electronic states (2 atoms): 8 s on 8 vCPUs (AMD EPYC).", "RPBE single point of a molecule in the DFT code, with a search for lower electronic states (2 atoms): 5 s on 8 vCPUs (AMD EPYC).", "HSE06-D3(BJ) single point of a molecule in the DFT code, with a search for lower electronic states (2 atoms): 11 s on 8 vCPUs (AMD EPYC).", "ωB97M-V single point of a molecule in the DFT code, with a search for lower electronic states (2 atoms): 29 s on 8 vCPUs (AMD EPYC).", "rev-vdW-DF2 single point, with a search for lower electronic states, 3 runs (80 to 82 atoms): 30 to 75 s each on 16 vCPUs (AMD EPYC, Intel Xeon).", "RPBE single point, with a search for lower electronic states, 3 runs (80 to 82 atoms): 33 to 56 s each on 16 vCPUs (AMD EPYC, Intel Xeon).", "HSE06-D3(BJ) single point, with a search for lower electronic states, 3 runs (80 to 82 atoms): 13 s each on one H200.", "ωB97M-V single point, with a search for lower electronic states, 3 runs (80 to 82 atoms): 28 to 30 s each on one H200.", "r²SCAN+rVV10 force constants by finite differences in the DFT code, 3 runs (80 to 82 atoms): 277 to 485 s each on 16 vCPUs (AMD EPYC).", "r²SCAN+rVV10 force constants by finite differences in the DFT code (2 atoms): 21 s on 8 vCPUs (AMD EPYC)."]}